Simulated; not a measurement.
{"title": "Selective deposition: binding and first reactions of IiPr [1,3-diisopropylimidazol-2-ylidene] on amorphous Si₃N₄ with 4.3 NH₂ and 4.3 NH per nm²", "notation": "A star marks what is bound to the surface. ·H marks a molecule or ligand that has taken up a hydrogen.", "series": [{"series": "Selective deposition: IiPr [1,3-diisopropylimidazol-2-ylidene] on each surface", "what_changes": "the surface"}, {"series": "Selective deposition: each inhibitor on amorphous Si₃N₄ with 4.3 NH₂ and 4.3 NH per nm²", "what_changes": "the inhibitor"}], "method": {"slab": "The slab was cut from a glass that learned NEP potentials quenched from the melt, and that r²SCAN+rVV10 relaxed to zero stress. Its lower part is held, and the cut bonds there are capped with H. The learned PET-MAD-S 1.6 annealed both the glass and the slab's top, and r²SCAN+rVV10 then chose among several forms. The cell holds 2 copies of that patch, and the counts and areas in its description are for one. For this record DFT relaxed all but the 78 held atoms of the slab's 210 (Si₆₂N₉₂H₅₆), in a periodic cell of 14.85 by 15.68 Å at 91° (2.33 nm²) that is 32.5 Å high.", "dft": "Plane-wave PAW DFT, with a cutoff of 510 eV (around which the plane waves fade out), the Γ point alone, Gaussian smearing of 0.01 eV and a dipole correction. Each gas is one molecule in a box, at the same cutoff. Structures were converged on r²SCAN+rVV10's own forces, to 0.03 eV/Å unless a doubt says otherwise, by our optimiser, in which a learned potential only chooses the next point. Each energy is then a single point with a search for lower electronic states, magnetic ones included. The values in HSE06-D3(BJ), optB88-vdW, rev-vdW-DF2 and ωB97M-V are such single points on r²SCAN+rVV10's structures, and not those methods' own minima or saddles.", "search_for_poses": "Poses of the whole molecule were proposed by the learned potential PET-MAD-S 1.6.0 and another learned potential, from 240 starts and by brief heating. DFT relaxed 7 of the lowest. The bound state is the lowest that stayed whole, of those and of the reactions' own starts, and a lower one may exist.", "search_for_reactions": "The sorts of reaction were chosen by rule, from the molecule's groups and the face's sites. Each was searched with the potential PET-MAD (PET-MAD-S 1.6, learned from r²SCAN without spin), with D3(BJ) added, from many docked starts at a few sites of each kind and from the lowest poses, by climbing from half-made bonds and by driving them. A second search with a learned potential proposed further paths. DFT followed the likeliest paths of the likeliest sorts, going by their tops and by how firmly their products are held. A product is its own path's, and a lower one may lie at another site. A saddle has a negative curvature in DFT, and was followed down on both sides. No barrier was searched for between the gas, the bound state and a path's own start. A lower path, or another reaction altogether, may exist.", "warnings": "The optimiser's points go through the program's interface for dynamics, which can warn of a trajectory's energy whenever the search jumps to an unrelated structure. A real change of electronic state at a given structure shows against its single point, and is then listed as a doubt.", "states": "All of these are r²SCAN+rVV10's, unless a key names another method. An atom's number is its place in the cell, and a bonded neighbour is any atom within about 1.3 times the sum of the covalent radii, which at a saddle can be a mere contact. Energies count from the surface before the step, with any arriving gas far away. An imaginary wavenumber is from DFT's curvature along a direction that the optimiser's model gave, so its size is a lower limit. A slab's gap and edges are those of the whole thin slab at its k-points, surface states and underside included, so they aren't the material's own. Where a molecule has no bound empty level, its LUMO is a state of its box. The dipole is the whole cell's, and is positive where its positive end is on top. Lists of vibrations hold the other atoms still, and so can give a smaller imaginary one. Positions are those of the molecule and the atoms that hold it, with the vacuum along +z."}, "known_errors": ["This method's transition states missed our check against measurements: r²SCAN+rVV10 put 18 of 19, mostly of small molecules on silicon and metals, lower against the gas than experiments do, and was off by 0.38 eV on average (76% of their mean size, or 3.7 decades in a rate at 250 °C), and rev-vdW-DF2 by 0.30 eV (59%). A second check judged r²SCAN+rVV10's mean errors by pass marks that we fixed beforehand. Its measurements are mostly of small molecules, and its desorptions mostly of weakly bound ones, near 200 K. The 55 free-energy barriers to desorption from metals were 22% off, mostly too high, which passes, but is no better than guessing one value for all (rev-vdW-DF2 was 30% off, mostly too low, and misses). Without Au and Ag r²SCAN+rVV10's error is 32%, which would miss. The 31 on bare oxides and graphite were 18% off, which passes (rev-vdW-DF2 was 29% off, and misses). The 20 prefactors of desorption were 1.5 decades off, mostly too high, which only just passes, but is no better than guessing one value for all. The 16 free-energy barriers to a first reaction on metals were 26% off, mostly too low, which misses (rev-vdW-DF2 was 26% off, mostly too low, and misses). The 14 free-energy barriers to a layer's decomposition on metals were 51% off, mostly too high, which misses, and is no better than guessing one value for all (rev-vdW-DF2 was 50% off, and misses). The worst was four times too high, in a perfect layer that left its fragments no free site, and 3 more layers gave no value. The 10 chances that a precursor reacts at a collision were 4.2 decades off, too high in 8, which misses, and is no better than guessing one value for all (rev-vdW-DF2 was 4.0 decades off, too high in 8, and misses). About half of those references are our estimates from the dose that saturates a face, whereas the calculation is for its best site. The 12 chances that H₂ or CH₄ reacts at a collision with a metal were 1.6 decades off, too high in 12, which passes (rev-vdW-DF2 was 1.0 decades off, too high in 10, and passes). The 43 full layers' densities were 27% off, which misses. On metals the outcome was right for 42 of 43 molecules that react on heating, and 18 of 27 that leave whole, which misses. Another 5 of its slowest cases hadn't ended. No rate was checked for a precursor of Mo, Ru or Hf, on a native oxide, or for any precursor on a layer.", "In r²SCAN+rVV10, 39 bound states moved by 0.02 eV on average (1% of the binding), and by 0.2 eV at most. The tops of 34 fastest reactions moved by 0.11 eV (11% of the barrier): four were lower by 0.1 to 0.5 eV, and three were higher, the worst by 0.8 and 1.2 eV. Once a slower reaction's top fell by 0.5 eV, which made it the fastest. Both searches share their potentials and their rules for sites, so they can miss the same path.", "Outside the rates, energies are electronic ones, extrapolated to no smearing, with no zero-point, thermal or entropy terms and no spin–orbit coupling. They hold for this slab and coverage, and the slab's size wasn't varied for this case.", "The face is one ideal slab, without steps, defects or impurities other than any that its description names, and it carries one such molecule in each cell.", "These are calculated steps on ideal slabs, and no forecast of whether or where a film grows, even where the methods agree. A rule that we built on such steps called 22 of 50 published cases of selective deposition rightly (44%), where always saying “no selectivity” gets 25.", "The Si₃N₄ slab isn't in its lowest form. The values here count from the slab as it was prepared, unless they say otherwise."], "doubts": ["This is one patch of 1.2 nm² of one glass, whose sites differ from each other and from other patches'. Its top has tetrahedra that share an edge, which may be unusually reactive."], "binding": {"value": {"quantity": "adsorption energy, which is negative where it binds. With its sign turned it's the barrier to desorption, if none lies in the way of adsorption", "eV": {"r²SCAN+rVV10": -1.09, "HSE06-D3(BJ)": -1.21, "optB88-vdW": -1.28, "rev-vdW-DF2": -1.04, "ωB97M-V": -1.16}, "agreement": "The slab's 5 methods with dispersion agree on the sign, and span 0.24 eV, or 22% of r²SCAN+rVV10's value."}, "relaxed_poses_above_the_lowest_in_r²SCAN+rVV10_eV": "0.00, 0.01, 0.01, 0.04, 0.06, 0.24, 0.56. These are the relaxations' own energies, before any search for a lower magnetic state.", "held_by": "2 hydrogen bonds between its C and the face's H", "shortest_distances_Å": {"its C to the face's H": 2.12}, "states": {"the surface alone": {"bonded_neighbours_Å": {"H173": "N136 1.01", "H203": "N199 1.01"}, "bader_charges_e": {"H173": 0.39, "H203": 0.38}, "gap_eV": {"r²SCAN+rVV10": 3.77, "HSE06-D3(BJ)": 4.4}, "band_edges_from_the_vacuum_eV": {"r²SCAN+rVV10": {"highest_filled": -4.53, "lowest_empty": -0.76}, "HSE06-D3(BJ)": {"highest_filled": -5.15, "lowest_empty": -0.75}}, "dipole_e_Å": 0.96}, "the free molecule": {"bonded_neighbours_Å": {"N214": "C215 1.36, C221 1.38, C212 1.46", "C215": "N216 1.36, N214 1.36"}, "bader_charges_e": {"N214": -1.3, "C215": 0.79}, "homo_lumo_gap_eV": {"r²SCAN+rVV10": 4.77, "HSE06-D3(BJ)": 5.14}}, "the bound molecule": {"bonded_neighbours_Å": {"H173": "N136 1.02", "H203": "N199 1.02", "N214": "C215 1.36, C221 1.38, C212 1.47", "C215": "N214 1.36, N216 1.36"}, "bader_charges_e": {"H173": 0.44, "H203": 0.43, "N214": -1.31, "C215": 0.77, "sum over the atoms from the gas": 0.03}, "gap_eV": {"r²SCAN+rVV10": 3.69, "HSE06-D3(BJ)": 4.3}, "dipole_e_Å": 1.27}}, "vibrations": {"method": "r²SCAN+rVV10, harmonic, with imaginary wavenumbers written as negative", "moving_atoms": "C9H16N2", "zero_point_energy_less_the_reactants_eV": 0.03, "wavenumbers_per_cm": [3271, 3249, 3123, 3109, 3106, 3100, 3096, 3090, 3087, 3081, 3068, 3059, 3016, 3014, 3013, 3007, 1580, 1502, 1501, 1498, 1490, 1480, 1479, 1476, 1470, 1435, 1409, 1402, 1396, 1382, 1381, 1378, 1358, 1347, 1344, 1283, 1273, 1220, 1189, 1183, 1150, 1146, 1101, 1092, 1067, 1015, 1008, 959, 950, 935, 933, 893, 890, 820, 720, 677, 671, 670, 625, 561, 450, 440, 408, 355, 306, 287, 275, 265, 253, 242, 178, 157, 147, 81, 78, 69, 64, 54, 40, 35, 24]}, "positions_Å": "N136 12.07 13.49 12.91; H173 12.35 13.02 13.77; N199 14.19 10.35 14.07; H203 13.57 10.92 14.65; C211 8.95 11.72 16.77; C212 10.19 11.06 16.19; C213 10.21 9.56 16.44; N214 11.42 11.68 16.70; C215 12.40 12.17 15.90; N216 13.32 12.64 16.80; C217 14.57 13.27 16.39; C218 14.72 14.64 17.05; C219 15.75 12.36 16.69; C220 12.92 12.44 18.10; C221 11.71 11.83 18.04; H222 8.85 11.50 17.83; H223 8.08 11.32 16.25; H224 9.00 12.80 16.64; H225 10.22 11.24 15.11; H226 10.23 9.34 17.51; H227 9.32 9.11 16.00; H228 11.09 9.10 15.98; H229 14.49 13.41 15.31; H230 15.53 15.18 16.56; H231 14.96 14.55 18.11; H232 13.80 15.22 16.95; H233 15.80 12.13 17.76; H234 15.67 11.42 16.13; H235 16.69 12.85 16.42; H236 13.51 12.74 18.95; H237 11.05 11.51 18.83"}, "reactions": [{"sort": "protonation of its carbene by the face's N–H", "equation": "N–H* + IiPr → N* and (IiPr·H)*", "reacting_bonds": {"where_the_path's_search_began": "at an NH bonded to two Si, with that group's own hydrogen", "bonds_to_form": ["H175–C215"], "bonds_to_break": ["N133–H175"]}, "outcome": "One saddle was found on the path.", "values": [{"quantity": "barrier, from the bound molecule to the highest saddle", "eV": {"r²SCAN+rVV10": 0.46, "HSE06-D3(BJ)": 0.53, "optB88-vdW": 0.48, "rev-vdW-DF2": 0.48, "ωB97M-V": 0.59}, "agreement": "The slab's 5 methods with dispersion span 0.13 eV, or 28% of r²SCAN+rVV10's value."}, {"quantity": "energy of the highest saddle, from the reactants apart", "eV": {"r²SCAN+rVV10": -0.63, "HSE06-D3(BJ)": -0.68, "optB88-vdW": -0.8, "rev-vdW-DF2": -0.56, "ωB97M-V": -0.57}, "agreement": "The slab's 5 methods with dispersion agree on the sign, and span 0.24 eV, or 38% of r²SCAN+rVV10's value."}, {"quantity": "reaction energy with all the products on the surface, from the reactants apart", "eV": {"r²SCAN+rVV10": -0.82, "HSE06-D3(BJ)": -0.86, "optB88-vdW": -1.01, "rev-vdW-DF2": -0.75, "ωB97M-V": -0.84}, "agreement": "The slab's 5 methods with dispersion agree on the sign, and span 0.26 eV, or 32% of r²SCAN+rVV10's value."}], "states": [{"state": "the path's start", "is": "a minimum", "energy_eV": -1.02, "lengths_Å": {"H175–C215": 2.06, "N133–H175": 1.04}, "bonded_neighbours_Å": {"N133": "H175 1.04, Si119 1.73, Si103 1.75", "H175": "N133 1.04", "C215": "N214 1.36, N216 1.36"}, "bader_charges_e": {"N133": -2.05, "H175": 0.43, "C215": 0.8, "sum over the atoms from the gas": 0.05}, "gap_eV": {"r²SCAN+rVV10": 3.72, "HSE06-D3(BJ)": 4.31}, "dipole_e_Å": 1.3}, {"state": "the saddle", "is": "a saddle", "energy_eV": -0.63, "lengths_Å": {"H175–C215": 1.35, "N133–H175": 1.39}, "angles_deg": {"N133–H175–C215": 169}, "imaginary_wavenumber_per_cm": 1122, "bonded_neighbours_Å": {"N133": "Si119 1.70, Si103 1.73", "H175": "C215 1.35", "C215": "N214 1.35, N216 1.35, H175 1.35"}, "bader_charges_e": {"N133": -2.19, "H175": 0.42, "C215": 0.87, "sum over the atoms from the gas": 0.25}, "gap_eV": {"r²SCAN+rVV10": 3.36, "HSE06-D3(BJ)": 3.99}, "dipole_e_Å": 1.63}, {"state": "the path's end", "is": "a minimum", "energy_eV": -0.82, "lengths_Å": {"H175–C215": 1.09, "N133–H175": 2.11}, "bonded_neighbours_Å": {"N133": "Si119 1.68, Si103 1.70", "H175": "C215 1.09", "C215": "H175 1.09, N214 1.33, N216 1.34"}, "bader_charges_e": {"N133": -2.27, "H175": 0.24, "C215": 1.06, "sum over the atoms from the gas": 0.57}, "gap_eV": {"r²SCAN+rVV10": 2.47, "HSE06-D3(BJ)": 3.47}, "dipole_e_Å": 1.99}], "vibrations_at_its_top": {"method": "r²SCAN+rVV10, harmonic, with imaginary wavenumbers written as negative", "moving_atoms": "C9H17N3", "zero_point_energy_less_the_reactants_eV": -0.05, "wavenumbers_per_cm": [3286, 3266, 3154, 3128, 3117, 3108, 3104, 3093, 3093, 3086, 3070, 3055, 3026, 3025, 3019, 3002, 1589, 1529, 1505, 1499, 1498, 1494, 1485, 1480, 1473, 1471, 1440, 1417, 1406, 1399, 1394, 1386, 1377, 1376, 1360, 1351, 1348, 1317, 1294, 1213, 1192, 1189, 1153, 1150, 1131, 1097, 1074, 1049, 1016, 954, 950, 944, 935, 893, 890, 831, 799, 729, 710, 678, 671, 668, 620, 553, 465, 446, 438, 408, 354, 321, 289, 276, 273, 249, 244, 208, 169, 160, 117, 101, 85, 84, 58, 44, 34, 28, -1104]}, "positions_Å": {"the saddle": "Si103 12.24 8.89 11.69; Si119 10.07 10.48 12.27; N133 11.66 10.13 12.75; H175 11.55 9.74 14.08; C211 11.75 6.20 16.63; C212 12.38 7.20 15.67; C213 13.88 6.99 15.49; N214 12.10 8.56 16.16; C215 11.59 9.56 15.42; N216 11.49 10.61 16.27; C217 10.93 11.92 15.91; C218 9.58 12.10 16.59; C219 11.91 13.03 16.26; C220 11.93 10.27 17.53; C221 12.32 8.97 17.46; H222 11.87 5.20 16.22; H223 10.69 6.40 16.77; H224 12.24 6.22 17.60; H225 11.90 7.14 14.69; H226 14.40 7.05 16.45; H227 14.03 6.00 15.06; H228 14.28 7.74 14.81; H229 10.78 11.88 14.83; H230 9.16 13.07 16.33; H231 9.68 12.05 17.68; H232 8.89 11.31 16.27; H233 12.02 13.13 17.35; H234 12.89 12.85 15.83; H235 11.52 13.97 15.87; H236 11.93 10.95 18.36; H237 12.73 8.32 18.21", "the path's end": "Si103 12.23 8.90 11.68; Si119 10.10 10.49 12.27; N133 11.69 10.17 12.68; H175 11.33 9.27 14.55; C211 12.18 6.00 16.83; C212 12.61 7.01 15.77; C213 14.07 6.88 15.37; N214 12.33 8.38 16.27; C215 11.66 9.31 15.59; N216 11.67 10.43 16.31; C217 10.97 11.67 15.90; C218 9.55 11.65 16.44; C219 11.76 12.90 16.33; C220 12.35 10.21 17.49; C221 12.77 8.92 17.45; H222 12.34 5.00 16.44; H223 11.12 6.12 17.08; H224 12.76 6.11 17.74; H225 12.00 6.90 14.87; H226 14.73 6.94 16.24; H227 14.19 5.91 14.89; H228 14.34 7.67 14.67; H229 10.95 11.61 14.81; H230 9.03 12.54 16.11; H231 9.55 11.62 17.53; H232 9.03 10.77 16.05; H233 11.75 13.02 17.41; H234 12.79 12.86 15.98; H235 11.27 13.77 15.88; H236 12.48 10.97 18.23; H237 13.35 8.35 18.17"}}], "rates": {"about": "Rates are by transition-state theory, from each named method's energies on r²SCAN+rVV10's structures, with a value for each temperature. The spread is the range of the methods' logarithms. rev-vdW-DF2 and optB88-vdW are close kin, so their agreement shows little. Gases are ideal, with their translation, rigid rotation, symmetry number and spin. Calculated vibrations are r²SCAN+rVV10's harmonic ones, of the whole molecule and of the surface's light atoms that it engages. A small imaginary one counts as real, and any under 50 cm⁻¹ is raised to that. Every site is taken to cover 0.2 nm², to match the calculated one, to ignore its neighbours and to trap each molecule that strikes it while it's empty. Desorption follows from that by detailed balance. “At once” marks a constant over kT/h, about 10¹³ s⁻¹, where this theory fails and no spread is given. A reaction's rate is how fast an unreacted site is converted for good, if that were its only reaction. A product can fall back until its by-product leaves, or until a further step uses it up, which is assumed to take a second. Only the time that a site spends unreacted is counted, so a rate can exceed that step's. The rate includes the wait for a molecule, so it can't exceed the collisions, and methods that all reach that limit may still differ on the barrier. Tunnelling, other conformers and a weakly bound molecule's free gliding are left out, so the spread isn't the whole error. These are single steps on an ideal face, and not rates of growth.", "celsius": [150, 250, 350, 450], "gas_pressure_Pa": 10, "log10_collisions_with_a_site_per_second": [4.3, 4.3, 4.2, 4.2], "the_whole_molecule": {"vibrations": "calculated", "entropy_of_adsorption_J_per_mol_K_at_250_C_and_1_bar": -182, "desorption": {"log10_prefactor_per_second_at_250_C": 17.6, "arrhenius_activation_energy_eV_at_250_C": {"r²SCAN+rVV10": 0.97, "rev-vdW-DF2": 0.92, "optB88-vdW": 1.17, "HSE06-D3(BJ)": 1.1, "ωB97M-V": 1.05}, "log10_rate_constant_per_second": {"r²SCAN+rVV10": [6.0, 8.2, 9.7, 10.7], "rev-vdW-DF2": [6.5, 8.7, 10.1, 11.1], "optB88-vdW": [3.6, 6.3, 8.1, 9.4], "HSE06-D3(BJ)": [4.5, 7.0, 8.7, 9.9], "ωB97M-V": [5.1, 7.5, 9.1, 10.2], "spread": [2.9, 2.4, 2.0, 1.7]}}, "log10_share_of_sites_taken_if_it_did_not_react": {"r²SCAN+rVV10": [-1.6, -3.9, -5.5, -6.5], "rev-vdW-DF2": [-2.2, -4.4, -5.9, -6.9], "optB88-vdW": [-0.1, -2.0, -3.9, -5.2], "HSE06-D3(BJ)": [-0.4, -2.7, -4.5, -5.7], "ωB97M-V": [-0.8, -3.2, -4.9, -6.0], "spread": [2.1, 2.4, 2.0, 1.7]}}, "reactions": [{"equation": "N–H* + IiPr → N* and (IiPr·H)*", "note": "By r²SCAN+rVV10 at 150 °C its product mostly falls back, so its rate rests on the assumed further step, and would be higher if that is quicker.", "vibrations": "calculated", "over_its_transition_state_from_the_bound_molecule": {"log10_prefactor_per_second_at_250_C": 12.3, "arrhenius_activation_energy_eV_at_250_C": {"r²SCAN+rVV10": 0.37, "rev-vdW-DF2": 0.4, "optB88-vdW": 0.4, "HSE06-D3(BJ)": 0.45, "ωB97M-V": 0.51}, "log10_rate_constant_per_second": {"r²SCAN+rVV10": [7.9, 8.7, 9.3, 9.7], "rev-vdW-DF2": [7.5, 8.5, 9.1, 9.5], "optB88-vdW": [7.5, 8.4, 9.1, 9.5], "HSE06-D3(BJ)": [6.9, 7.9, 8.6, 9.2], "ωB97M-V": [6.3, 7.4, 8.2, 8.8], "spread": [1.6, 1.3, 1.1, 0.9]}}, "log10_reverse_rate_constant_per_second": {"r²SCAN+rVV10": [11.9, 12.1, 12.2, 12.3], "rev-vdW-DF2": [11.9, 12.0, 12.2, 12.3], "optB88-vdW": [11.6, 11.8, 12.0, 12.1], "HSE06-D3(BJ)": [11.9, 12.1, 12.2, 12.3], "ωB97M-V": [10.9, 11.3, 11.5, 11.7], "spread": [1.0, 0.8, 0.7, 0.6]}, "log10_rate_of_first_reaching_its_product_per_site_per_second": {"r²SCAN+rVV10": [4.3, 4.2, 3.7, 3.1], "rev-vdW-DF2": [4.3, 3.8, 3.2, 2.6], "optB88-vdW": [4.3, 4.3, 4.2, 4.0], "HSE06-D3(BJ)": [4.3, 4.2, 3.9, 3.4], "ωB97M-V": [4.3, 3.9, 3.3, 2.7], "spread": [0.0, 0.5, 1.0, 1.4]}, "log10_rate_per_site_per_second": {"r²SCAN+rVV10": [-5.7, -7.3, -8.4, -9.1], "rev-vdW-DF2": [-6.6, -8.0, -9.0, -9.6], "optB88-vdW": [-4.2, -5.4, -6.8, -7.8], "HSE06-D3(BJ)": [-5.4, -6.9, -8.0, -8.8], "ωB97M-V": [-5.5, -7.1, -8.2, -9.0], "spread": [2.4, 2.6, 2.2, 1.8]}}]}, "run_times": ["placing of the adsorbate's starts, by geometry alone: 10 s on 4 vCPUs (AMD EPYC).", "relaxations with a learned potential, and not DFT, 2 runs (237 atoms): 2 to 83 s each on one shared H100.", "anneals by molecular dynamics, and relaxations with a learned potential, and not DFT, 2 runs (237 atoms): 28 to 89 s each on one shared H100.", "search for poses with the learned potential PET-MAD-S 1.6.0 and D3 (237 atoms): 3,992 s on 16 vCPUs (AMD EPYC).", "r²SCAN+rVV10 relaxation, with the learned potential PET-MAD choosing the steps, 12 runs (210 to 237 atoms): 51 to 788 s each on 16 vCPUs (AMD EPYC, Intel Xeon).", "r²SCAN+rVV10 single point, with a search for lower electronic states, 10 runs (210 to 237 atoms): 93 to 468 s each on 16 vCPUs (AMD EPYC, Intel Xeon).", "r²SCAN+rVV10 relaxation of a molecule in the DFT code, with the learned potential PET-MAD choosing the steps (27 atoms): 37 s on 8 vCPUs (AMD EPYC).", "r²SCAN+rVV10 single point of a molecule in the DFT code, with a search for lower electronic states (27 atoms): 41 s on 8 vCPUs (AMD EPYC).", "search for the step's paths with the learned potential PET-MAD and D3(BJ) (237 atoms): 5,158 s on 16 vCPUs (AMD EPYC).", "first guesses at the step's saddles with the learned potential PET-MAD and D3(BJ) (237 atoms): 1,163 s on 16 vCPUs (AMD EPYC).", "searches for saddles and their ends with a learned potential, and not DFT, 3 runs (237 atoms): 34 to 143 s each on one shared H100.", "turning groups about their bonds, with no energies: 5 s on 4 vCPUs (AMD EPYC).", "checks of the proposed structures with the learned potential PET-MAD and D3(BJ) (237 atoms): 579 s on 8 vCPUs (AMD EPYC).", "r²SCAN+rVV10 search for saddles and their ends in the DFT code, with the learned potential PET-MAD choosing the steps (237 atoms): 6,251 s on 32 vCPUs (AMD EPYC).", "rev-vdW-DF2 single point of a molecule in the DFT code, with a search for lower electronic states (27 atoms): 33 s on 8 vCPUs (AMD EPYC).", "optB88-vdW single point of a molecule in the DFT code, with a search for lower electronic states (27 atoms): 61 s on 8 vCPUs (Intel Xeon).", "HSE06-D3(BJ) single point of a molecule in the DFT code, with a search for lower electronic states (27 atoms): 52 s on 16 vCPUs (Intel Xeon).", "ωB97M-V single point of a molecule in the DFT code, with a search for lower electronic states (27 atoms): 57 s on 16 vCPUs (AMD EPYC).", "rev-vdW-DF2 single point, with a search for lower electronic states, 2 runs (210 to 237 atoms): 87 to 101 s each on 16 vCPUs (AMD EPYC).", "optB88-vdW single point, with a search for lower electronic states, 2 runs (210 to 237 atoms): 79 to 99 s each on 16 vCPUs (AMD EPYC).", "HSE06-D3(BJ) single point, with a search for lower electronic states, 2 runs (210 to 237 atoms): 444 to 911 s each on 16 vCPUs (AMD EPYC, Intel Xeon).", "a run of the DFT code that needed more memory, 3 runs (210 to 237 atoms): 631 to 2,083 s each on 16 vCPUs (AMD EPYC, Intel Xeon).", "ωB97M-V single point, with a search for lower electronic states (210 atoms): 55 s on one H200.", "rev-vdW-DF2 single points on 3 structures in the DFT code, with a search for lower electronic states (237 atoms): 753 s on 16 vCPUs (Intel Xeon).", "optB88-vdW single points on 3 structures in the DFT code, with a search for lower electronic states (237 atoms): 281 s on 16 vCPUs (AMD EPYC).", "HSE06-D3(BJ) single points on 3 structures in the DFT code, with a search for lower electronic states (237 atoms): 1,495 s on 16 vCPUs (AMD EPYC).", "ωB97M-V single points on 3 structures in the DFT code, with a search for lower electronic states (237 atoms): 2,557 s on 32 vCPUs (AMD EPYC).", "r²SCAN+rVV10 force constants by finite differences in the DFT code, 9 runs (210 to 237 atoms): 192 to 4,881 s each on 16 vCPUs (AMD EPYC, Intel Xeon).", "r²SCAN+rVV10 force constants by finite differences in the DFT code (27 atoms): 3,811 s on 8 vCPUs (Intel Xeon).", "ωB97M-V single point, with a search for lower electronic states (237 atoms): 2,383 s on 32 vCPUs (Intel Xeon)."]}